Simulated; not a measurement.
{"subject": "Segregation of Al in place of Si to the (011) twin boundary of TiSi2 (C54)", "series": ["Guests in place of Si at the (011) twin boundary of TiSi2 (C54), in which the guest changes", "Al in place of Si at the grain boundaries of TiSi2 (C54), in which the boundary changes"], "method": "Plane-wave PAW r²SCAN, at a cutoff of 360 eV, with no spin–orbit coupling, zero-point energy or entropy. The periodic cell has 192 sites and one guest for every 1.13 nm² of the boundary, 11.2 Å from its images. Its size is fixed, and its second boundary, whose atoms are held, is 12.0 Å away. The learned potential PET-MAD proposed forms at the boundary from 20 starts. r²SCAN relaxed 2 of those forms, mostly the likeliest to be lowest. The perfect crystal, in a cell of 96 sites, was searched likewise. Throughout, the perfect crystal included, the guest replaces one Si atom. It may prefer another sort of site, which isn't compared here. A guest beside a vacancy wasn't tried, and a large one may lie lower there. Relaxations ran to 0.015 eV/Å, looser than the program's default, on 4 k-points with a Gaussian smearing of 0.25 eV. Each energy is a single point on 22 k-points, at a smearing of 0.15 eV, with a search for lower electronic states, extrapolated to no smearing. In those the program solves a few k-points and interpolates to the rest, which isn't its default, and the search's trials take a coarser mesh. The other cells' meshes are about as dense. The other methods are such single points on r²SCAN's lowest structures, scaled to their own volume of TiSi2: PBEsol (330 eV, lengths × 0.996) and RPBE (330 eV, lengths × 1.0114). Neighbours are an element's atoms up to 1.25 times as far as its nearest. A segregation energy is a form's energy less that of the guest's lowest form in the perfect crystal, so a negative one means that the boundary binds it. Whether the guest would dissolve or precipitate isn't tested.", "known_errors": "In our tests on 6 cases in conducting compounds, twice the area moved the lowest segregation energy by 0.03 eV on average (3% of the mean size, and at most 0.05 eV), and the change in the work of separation by 0.02 eV on average (2% of the mean size, and at most 0.03 eV). Harder searches on other potentials found a form over 0.05 eV lower, in the bulk or at the boundary, in 1 of 20 random cases, and on the faces in 1 of 20. The wider cells were of NiAl, RuAl and TiN, the searches were in those, ZrN and TaN, and neither had a silicide or an antisite.", "lab_check": "Too few measurements could be compared to pass or fail our segregation energies in conducting compounds. Against the only one, a loosely measured free energy in NiAl, r²SCAN bound the guest too strongly, by 438% of the measured size.", "clean_boundary": {"method": "r²SCAN", "crystal": "C54", "disorientation_deg": 88.03, "energy_J_m2": 0.273, "excess_volume_A": 0.12, "work_of_separation_J_m2": 3.71, "roomiest_hole_radius_A": 2.19, "roomiest_hole_radius_in_the_bulk_A": 1.74, "repeat_in_coincidence_cells": 1, "found_by": "A search of 1,394 trials on interatomic potentials, ranked by the learned PET-MAD, varied the grains' slide, the boundary's number of atoms and its repeat, at the crystal's composition. r²SCAN relaxed the lowest candidates, and this is the lowest of those that ended soundly, or the simplest that ties with it."}, "in_the_perfect_crystal": [{"form": "in place of Si", "r²SCAN": {"site_without_the_guest": {"neighbours": "5 Si at a mean 2.66 Å and 5 Ti at a mean 2.67 Å", "Voronoi_volume_A3": 13.9}, "guest_to_neighbours_A": {"Si": [2.55, 2.55, 2.71, 2.73, 2.74, 3.14, 3.14, 3.16, 3.16], "Ti": [2.6, 2.6, 2.78, 2.79, 2.81]}, "guest_Voronoi_volume_A3": 14.2, "largest_move_of_the_host_A": 0.07, "guest_Bader_charge_e": 0.98}}], "at_the_boundary": [{"form": "in place of Si, 2.0 Å from the plane", "such_places_per_nm2": 14.13, "r²SCAN": {"site_without_the_guest": {"neighbours": "5 Si at a mean 2.63 Å and 5 Ti at a mean 2.69 Å", "Voronoi_volume_A3": 14.1}, "guest_to_neighbours_A": {"Si": [2.51, 2.57, 2.66, 2.68, 2.72], "Ti": [2.63, 2.66, 2.78, 2.81, 2.82]}, "guest_Voronoi_volume_A3": 14.4, "largest_move_of_the_host_A": 0.08, "guest_Bader_charge_e": 1.07, "segregation_energy_eV": 0.01}}, {"form": "in place of Si, 1.1 Å from the plane", "such_places_per_nm2": 14.13, "r²SCAN": {"site_without_the_guest": {"neighbours": "4 Si at a mean 2.55 Å and 5 Ti at a mean 2.67 Å", "Voronoi_volume_A3": 14.1}, "guest_to_neighbours_A": {"Si": [2.38, 2.51, 2.66, 2.66], "Ti": [2.53, 2.66, 2.69, 2.86, 2.89]}, "guest_Voronoi_volume_A3": 14.5, "largest_move_of_the_host_A": 0.09, "guest_Bader_charge_e": 1.2, "segregation_energy_eV": 0.04}}], "lowest_form": {"segregation_energy_eV": {"r²SCAN": 0.01, "PBEsol": 0.0, "RPBE": 0.0}, "agreement": "In r²SCAN, PBEsol and RPBE the value is within 0.05 eV of zero."}, "cohesion": {"method": "The cell is parted at the weakest cut that was found for the clean boundary (others may be as weak) by 13 Å of vacuum, with a dipole correction, and relaxed. The change in the work of separation is the guest's energy on the faces less that in its lowest form at the boundary (Rice and Wang's measure), so a positive one strengthens it and a negative one embrittles it. This is ideal brittle parting, with no plasticity, and it matters only as far as the guest gathers there. r²SCAN relaxed 6 of the potential's forms on the faces.", "lab_check": "Too few measurements could be compared to pass or fail our changes to cohesion in conducting compounds. r²SCAN had the right sign for 0 of 2 guests that mechanical tests find to strengthen NiAl's boundaries, or for 2 of 2 with the guest left where the cut finds it. No other compound was checked.", "doubts": ["Some of these results are doubtful; see the notes after them."], "with_the_guest_in_its_lowest_form_on_or_just_under_either_face": {"form": "in place of Si, in the outermost plane of a face", "r²SCAN": {"site_without_the_guest": {"neighbours": "3 Si at a mean 2.50 Å and 3 Ti at a mean 2.70 Å"}, "guest_to_neighbours_A": {"Si": [2.49, 2.62, 2.62, 3.1], "Ti": [2.73, 2.79, 2.92]}, "largest_move_of_the_host_A": 0.09, "guest_Bader_charge_e": 0.79, "change_in_work_function_eV": -0.04, "segregation_energy_eV": -0.26}, "change_in_work_of_separation_eV_per_guest": {"r²SCAN": -0.27, "PBEsol": -0.37, "RPBE": -0.24}, "at_this_coverage": {"r²SCAN": {"J_m2": -0.04, "percent_of_the_clean_work": -1.0}}, "agreement": "The methods agree on the sign. In r²SCAN, PBEsol and RPBE it lowers the work of separation of the boundary. They span 0.13 eV, or 35% of the largest."}, "with_the_guest_left_where_that_cut_finds_it": "the same form", "notes_on_the_results": {"doubts": ["Relaxed again without the guest, the host of the lowest form on the faces ends in another form, 0.14 eV below the clean parted cell in r²SCAN. The guest's energies there count from that host. If it takes that form only once the guest has gone, they're too high by as much."]}}, "structure": {"about": "The lowest form at the boundary, relaxed in r²SCAN, in Å, from the guest outwards. The boundary is normal to z.", "cell": [[9.558, 5.923, 0.0], [-9.558, 5.923, 0.0], [0.0, 0.0, 23.911]], "atoms": "Al 0.00 0.00 0.00; Si 1.21 -2.02 0.87; Si -1.19 1.11 -1.99; Ti 1.21 2.09 -1.04; Si -2.33 0.94 0.86; Ti -1.26 -1.10 2.07; Si 2.36 0.95 0.85; Si 0.00 -1.86 -1.98; Ti -2.40 -0.93 -1.04; Ti 2.44 -0.94 -1.02; Ti 0.05 1.94 2.05; Si -1.18 -2.93 0.03; Si -1.17 2.94 0.01; Si 1.18 0.11 -2.97; Si 1.18 -2.01 3.18; Si 0.02 0.01 4.01; Si -2.37 0.97 3.18; Si 2.41 0.96 3.16; Ti 1.19 -3.89 -1.02; Si -3.59 -2.00 0.87; Si 1.19 3.94 0.87; Ti 3.56 -1.06 2.02; Ti -1.19 -0.83 -3.97; Ti -3.59 2.04 -1.01; Si 3.60 1.12 -1.97; Ti 0.04 -4.03 2.02; Ti 0.01 2.14 -3.98; Si 0.00 4.08 -1.98; Si 3.58 2.95 0.02; Si 3.59 -2.97 0.03; Si -3.58 0.10 -3.02; Si -4.76 0.00 0.02; Si 4.79 0.00 0.02; Si -2.38 -2.87 -3.01; Si 2.40 -2.86 -3.01; Si -2.38 3.06 -3.01; Si 2.41 3.07 -3.03; Si -1.20 2.97 4.02; Si -1.19 -2.98 4.03; Si 1.19 3.94 3.18; Si -3.60 -2.00 3.18; Si -1.18 -4.81 -1.97; Si 1.20 -1.74 -4.92; Ti -1.23 4.86 2.02; Ti 3.59 -0.82 -3.96; Ti -4.73 1.90 2.02; Ti 0.00 -3.78 -3.97; Si -4.78 -1.85 -1.97; Si 4.78 -1.85 -1.96; Ti 4.82 1.89 2.02; Ti 1.19 2.04 5.04; Si 2.40 1.21 -4.92; Si -2.38 1.22 -4.93; Ti -2.37 -0.92 5.04; Ti 2.41 -0.92 5.04; Si 0.00 0.20 -5.96; Si 3.58 2.96 4.01; Si 3.58 -2.96 4.01; Si -1.18 1.10 6.00; Si -4.77 0.00 4.02; Si 4.79 0.00 4.01; Si 0.00 -1.86 6.00; Si -3.58 -1.75 -4.92; Si 5.97 -2.00 0.86; Si -5.96 1.11 -1.97; Ti 5.97 2.04 -1.01; Ti -6.00 -1.06 2.02; Ti 1.19 -3.89 5.05; Ti -3.59 2.04 5.05; Ti -4.77 2.14 -3.97; Ti -1.19 5.10 -3.97; Si 1.20 4.18 -4.93; Ti 4.79 2.14 -3.97; Si -1.18 -2.76 -5.97; Si 5.98 0.10 -3.01; Si -1.18 3.17 -5.97; Si 5.97 -2.00 3.17; Si 3.60 1.11 6.00; Si 1.20 0.10 7.04; Ti -5.96 -0.82 -3.97; Si 0.00 4.07 6.00; Si -7.15 0.96 0.86; Ti -7.15 -0.92 -1.02; Si 7.20 0.97 0.86; Ti 7.19 -0.92 -1.01; Ti -2.37 -0.73 -6.92; Ti 2.41 -0.73 -6.91; Ti 1.19 2.23 -6.92; Si 3.60 -2.75 -5.96; Si 4.78 0.20 -5.96; Si -4.78 0.21 -5.97; Si 3.60 3.16 -5.97; Si -1.18 -4.82 6.00; Si -7.15 0.96 3.17; Si 4.78 -1.85 6.00; Si -4.78 -1.86 6.00; Si -3.58 0.09 7.04; Si 7.18 0.96 3.17; Ti 1.19 -3.69 -6.92; Si 5.98 -1.74 -4.92; Si -2.38 -2.87 7.04; Si 2.40 -2.87 7.04; Si -2.38 3.05 7.04; Si 2.40 3.05 7.04; Ti 5.96 2.03 5.05; Ti -3.59 2.24 -6.92; Si 0.01 -1.65 -7.95; Ti -1.19 -0.83 8.00; Si -1.19 1.31 -7.95; Si 0.00 -5.72 -5.97; Ti 0.00 2.14 7.99; Si -5.96 1.11 6.00; Ti -3.59 -3.69 -6.92; Si -7.16 1.22 -4.92; Si 7.18 1.22 -4.92; Ti -7.15 -0.92 5.05; Ti 3.59 -0.83 8.00; Si 3.58 1.31 -7.95; Ti 7.18 -0.92 5.05; Ti 0.01 -3.78 7.99; Si 1.19 0.35 -8.79; Si -8.36 0.10 -3.02; Si 0.01 4.27 -7.95; Si 1.20 -1.74 8.95; Si 5.97 0.09 7.04; Si -1.19 -4.61 -7.95; Si -2.38 1.22 8.95; Si 2.40 1.22 8.95; Si -4.76 -1.65 -7.95; Si 4.79 -1.65 -7.95; Si -2.37 -2.61 -8.79; Si 2.41 -2.61 -8.79; Si -3.59 0.35 -8.79; Si -9.55 0.00 0.02; Ti -4.77 2.14 7.99; Ti -1.19 5.09 8.00; Ti 4.78 2.14 7.99; Si -2.37 3.31 -8.79; Si 2.41 3.31 -8.79; Si -3.58 -1.74 8.95; Si 1.20 4.18 8.95; Ti -7.15 -0.73 -6.92; Si 0.00 0.21 9.99; Ti 7.19 -0.73 -6.92; Ti -5.97 -0.83 8.00; Si -5.97 1.31 -7.95; Ti -1.23 -0.59 -9.94; Ti 0.05 2.37 -9.94; Si -9.55 0.00 4.02; Si -1.18 -2.76 9.99; Si -1.18 3.17 9.99; Ti 0.05 -3.55 -9.94; Ti 3.55 -0.59 -9.94; Si 5.97 0.35 -8.79; Si 5.98 -1.74 8.95; Si -8.36 0.10 7.04; Si 3.60 -2.76 9.99; Si 4.78 0.21 9.99; Si -4.78 0.20 9.99; Si 3.60 3.17 9.99; Si 1.19 0.35 -11.10; Ti -2.37 -0.73 10.94; Ti 2.41 -0.73 10.94; Ti 1.19 2.23 10.94; Ti -4.73 2.37 -9.94; Ti 4.83 2.37 -9.94; Si 0.00 -5.72 9.99; Si -7.16 1.22 8.95; Si 7.18 1.22 8.95; Ti 1.19 -3.69 10.94; Ti -6.01 -0.59 -9.94; Si -2.37 -2.61 -11.10; Si 2.41 -2.61 -11.10; Si -3.59 0.35 -11.10; Ti -3.59 2.23 10.94; Si -2.37 3.31 -11.10; Si 2.41 3.31 -11.10; Si 0.01 -1.65 -11.93; Si -1.19 1.31 -11.93; Ti -3.59 -3.69 10.94; Si -8.37 0.35 -8.79; Si 3.58 1.31 -11.93; Si 5.97 0.35 -11.10; Si 0.01 4.27 -11.93; Si -1.19 -4.61 -11.93; Si -4.76 -1.65 -11.93; Si 4.79 -1.65 -11.93; Ti 8.33 -0.59 -9.94; Ti -7.15 -0.73 10.94; Ti 7.19 -0.73 10.94; Si -5.97 1.31 -11.93; Si -8.37 0.35 -11.10"}, "run_times": ["relaxations with the learned potential PET-MAD, which propose the guest's sites, 3 runs (96 to 192 atoms): 43 to 254 s each on 16 vCPUs (AMD EPYC, Intel Xeon).", "r²SCAN relaxation, 16 runs (96 to 192 atoms): 70 to 1,426 s each on 8 vCPUs (AMD EPYC, Intel Xeon).", "r²SCAN single point, with a search for lower electronic states, in the DFT code, 2 runs (96 atoms): 264 to 284 s each on 8 vCPUs (AMD EPYC).", "PBEsol stresses of the perfect crystal, for its lattice, in the DFT code (6 atoms): 76 s on 16 vCPUs (AMD EPYC).", "PBEsol single point, with a search for lower electronic states, in the DFT code, 2 runs (96 atoms): 165 to 220 s each on 8 vCPUs (AMD EPYC).", "RPBE stresses of the perfect crystal, for its lattice, in the DFT code (6 atoms): 59 s on 16 vCPUs (AMD EPYC).", "RPBE single point, with a search for lower electronic states, in the DFT code, 2 runs (96 atoms): 135 to 164 s each on 8 vCPUs (AMD EPYC, Intel Xeon).", "r²SCAN single point, with a search for lower electronic states, in the DFT code, 2 runs (192 atoms): 32 to 49 s each on one H100.", "r²SCAN single point, with a search for lower electronic states, in the DFT code, 6 runs (192 atoms): 32 to 77 s each on one H200.", "PBEsol single point, with a search for lower electronic states, in the DFT code, 4 runs (192 atoms): 23 to 30 s each on one H200.", "PBEsol single point, with a search for lower electronic states, in the DFT code (192 atoms): 21 s on one H100.", "RPBE single point, with a search for lower electronic states, in the DFT code, 5 runs (192 atoms): 19 to 29 s each on one H200."]}